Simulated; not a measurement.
{"material": "amorphous In₈₈Ge₁₂ oxide", "family": "amorphous oxide semiconductors", "design": {"base": "In", "second": "Ge", "second_percent": 12, "third": null, "third_percent": 0, "fourth": null, "fourth_percent": 0}, "nominal_atomic_percent": {"Ge": 4.69, "In": 34.38, "O": 60.94}, "method": "One cell of this glass, which learned potentials quenched from the melt and DFT then relaxed. One cell's values scatter about the glass's. Springs kept the hot anions from pairing. So fast a quench leaves more disorder than a real glass has, and the composition may really crystallise or unmix. VASP then calculated the cells in r²SCAN+rVV10 at one k-point, without spin. A cell counts as relaxed if no force is over 0.15 eV/Å. A learned potential proposes how the ions follow a strain or a field, and directions in which it slides are pinned. That can leave one cell's modulus a fifth too high. The moduli are Voigt's averages, an upper bound. Neighbours are counted within 1.32 times the cation's usual distance to its three nearest anions, and their means are over the cations. The mean bond length averages each kind of bond's median. The formation energy is from the elements' crystals and molecules, whose runs had their own cutoff and k-meshes, with no correction. The electrons' responses are plain r²SCAN's. The spectrum is of independent electrons on a finer mesh, with the empty bands raised by HSE06's shift. Tauc's line is fitted where α is 30,000 to 200,000 per cm, and no gap is given where it ends well below the cells' lowest transitions. The index is at 633 nm, from ε∞ in a finite field, with that spectrum's dispersion.", "check_against_measurements": {"summary": "Against measurements on dense films and bulk glasses of oxides and oxynitrides, this method's mean error, and its root-mean-square error in a change, were: density 1% low and 5% (45 cases); Young's modulus 18% low and 21% (29 cases); index 1% high and 3% (34 cases); dielectric constant κ 3% low and 37% (76 cases); Tauc gap 13% low and 23% (31 cases, and 1 with no value). Over amorphous materials of all sorts, they were 1% high and 2% for 50 bond lengths, and 1% high and 13% for 53 coordination numbers. No formation energy or thermal conductivity was compared.", "properties": {"density": {"bar": "met", "least_change_taken_as_resolved": "12%"}, "Young's modulus": {"bar": "missed, with an error in a change of 21% (23% among films), against a bar of 11% and 64% for predicting no change", "least_change_taken_as_resolved": "26%"}, "refractive index": {"bar": "missed, with an error in a change of 4.1% among films, against a bar of 3.5% and 19% for predicting no change", "least_change_taken_as_resolved": "7%"}, "dielectric constant κ": {"bar": "missed, with an error in a change of 37% (45% among films), against a bar of 15% and 90% for predicting no change", "least_change_taken_as_resolved": "57%"}, "mean bond length": {"bar": "missed, with an error in a change of 2.7% among films, against a bar of 2% and 22% for predicting no change", "least_change_taken_as_resolved": "4%"}, "mean coordination number": {"bar": "missed, with an error in a change of 13% (15% among films), against a bar of 10% and 69% for predicting no change", "least_change_taken_as_resolved": "17%"}}}, "atoms_in_the_cell": {"Ge": 4, "In": 34, "O": 59}, "density_g_per_cm3": 6.632, "youngs_modulus_gpa": 104.254, "mean_coordination": 5.421, "mean_bond_length_angstrom": 2.123, "formation_energy_ev_per_atom": -1.77, "bulk_modulus_gpa": 104.222, "shear_modulus_gpa": 39.097, "failures": [], "structure_from_the_learned_potential": {"cubic_cell_side_angstrom": 10.899, "positions_angstrom": {"Ge": [[10.392, 2.863, 1.515], [5.627, 6.826, 0.173], [2.277, 8.351, 2.827], [4.625, 1.567, 3.707]], "In": [[2.558, 6.758, 8.89], [5.695, 5.341, 8.523], [1.408, 5.18, 0.696], [0.292, 8.335, 0.581], [7.618, 3.77, 3.514], [10.507, 4.91, 8.9], [8.835, 6.116, 0.987], [8.591, 10.504, 6.719], [8.065, 5.818, 6.209], [0.393, 9.91, 8.645], [5.441, 6.559, 3.577], [3.258, 6.713, 5.935], [4.839, 3.67, 0.888], [7.565, 2.462, 7.592], [2.601, 3.495, 8.292], [4.819, 1.345, 8.886], [0.406, 8.05, 6.061], [5.263, 10.042, 1.294], [2.39, 1.48, 0.508], [8.56, 7.786, 8.787], [10.658, 1.943, 9.452], [2.564, 0.503, 6.135], [5.116, 3.787, 5.771], [10.309, 5.414, 3.953], [0.134, 0.299, 3.355], [3.626, 9.407, 9.427], [7.757, 2.978, 10.702], [8.586, 8.391, 3.507], [8.277, 10.693, 10.055], [5.822, 8.75, 7.237], [10.572, 2.774, 5.828], [7.891, 0.886, 2.314], [2.387, 3.982, 3.58], [5.454, 9.556, 4.324]], "O": [[4.007, 7.783, 7.907], [7.29, 10.377, 0.907], [5.59, 5.831, 1.613], [6.597, 8.259, 3.027], [9.073, 4.196, 5.229], [5.061, 8.472, 10.849], [1.149, 0.455, 10.009], [7.458, 9.559, 8.451], [9.205, 4.079, 0.792], [3.993, 0.076, 10.781], [7.359, 6.843, 10.536], [0.374, 4.375, 2.375], [9.034, 3.334, 8.979], [4.396, 6.079, 10.024], [9.485, 6.23, 7.767], [4.655, 10.365, 7.94], [1.514, 6.612, 7.048], [3.981, 8.766, 2.706], [6.149, 4.154, 10.188], [6.763, 2.788, 1.706], [0.914, 4.349, 5.0], [9.748, 7.75, 1.942], [0.664, 3.143, 0.043], [1.185, 9.654, 2.289], [10.616, 6.254, 10.638], [5.538, 2.176, 7.122], [1.854, 7.799, 4.452], [3.477, 2.617, 4.745], [0.506, 3.23, 7.792], [8.433, 5.628, 2.952], [3.944, 4.858, 7.302], [1.607, 9.692, 6.929], [6.849, 6.964, 7.643], [1.824, 7.176, 1.571], [9.63, 7.192, 4.96], [0.878, 1.704, 2.068], [8.773, 1.586, 6.151], [3.939, 1.909, 2.09], [0.74, 1.061, 5.174], [6.518, 5.238, 4.764], [3.978, 0.123, 4.663], [2.87, 1.551, 7.831], [5.874, 0.272, 3.002], [6.035, 2.538, 4.293], [1.738, 5.019, 9.474], [4.927, 7.822, 5.357], [7.09, 9.539, 5.661], [6.901, 4.366, 7.179], [6.948, 1.417, 9.437], [9.335, 2.356, 3.005], [1.752, 8.511, 9.79], [3.056, 4.421, 1.662], [9.867, 8.936, 7.233], [9.328, 1.473, 0.455], [3.811, 5.408, 4.395], [3.658, 2.741, 10.137], [9.123, 10.424, 3.511], [9.799, 9.045, 10.073], [9.638, 0.426, 8.499]]}}, "structure_relaxed_by_dft": {"cubic_cell_side_angstrom": 10.876, "positions_angstrom": {"Ge": [[10.375, 2.866, 1.527], [5.603, 6.811, 0.171], [2.275, 8.325, 2.817], [4.627, 1.548, 3.705]], "In": [[2.539, 6.75, 8.88], [5.676, 5.349, 8.501], [1.412, 5.177, 0.695], [0.284, 8.336, 0.576], [7.614, 3.775, 3.503], [10.486, 4.914, 8.872], [8.811, 6.12, 0.994], [8.571, 10.481, 6.679], [8.044, 5.808, 6.19], [0.391, 9.892, 8.624], [5.419, 6.532, 3.566], [3.239, 6.656, 5.919], [4.829, 3.674, 0.878], [7.55, 2.46, 7.578], [2.596, 3.494, 8.283], [4.806, 1.343, 8.866], [0.411, 8.037, 6.05], [5.259, 10.025, 1.282], [2.39, 1.487, 0.516], [8.538, 7.772, 8.763], [10.645, 1.945, 9.428], [2.593, 0.495, 6.139], [5.108, 3.775, 5.754], [10.312, 5.42, 3.964], [0.146, 0.299, 3.364], [3.613, 9.399, 9.388], [7.739, 2.983, 10.683], [8.552, 8.377, 3.516], [8.26, 10.674, 10.028], [5.8, 8.734, 7.208], [10.554, 2.767, 5.816], [7.881, 0.88, 2.32], [2.378, 3.924, 3.568], [5.442, 9.517, 4.302]], "O": [[4.012, 7.755, 7.909], [7.285, 10.344, 0.906], [5.588, 5.802, 1.609], [6.572, 8.228, 2.991], [9.064, 4.193, 5.22], [5.038, 8.457, 10.819], [1.137, 0.443, 10.019], [7.431, 9.555, 8.413], [9.17, 4.08, 0.817], [3.99, 0.084, 10.75], [7.337, 6.832, 10.501], [0.367, 4.386, 2.373], [9.017, 3.341, 8.97], [4.357, 6.046, 10.022], [9.469, 6.227, 7.733], [4.623, 10.354, 7.878], [1.498, 6.586, 7.041], [3.979, 8.743, 2.684], [6.131, 4.143, 10.146], [6.742, 2.786, 1.702], [0.932, 4.325, 5.001], [9.715, 7.771, 1.935], [0.667, 3.144, 0.05], [1.188, 9.642, 2.287], [10.583, 6.257, 10.61], [5.522, 2.153, 7.091], [1.84, 7.755, 4.438], [3.473, 2.585, 4.754], [0.505, 3.225, 7.772], [8.425, 5.646, 2.965], [3.929, 4.851, 7.28], [1.618, 9.66, 6.916], [6.832, 6.956, 7.62], [1.819, 7.161, 1.549], [9.623, 7.192, 4.952], [0.903, 1.724, 2.102], [8.754, 1.585, 6.127], [3.929, 1.9, 2.091], [0.758, 1.056, 5.182], [6.503, 5.228, 4.754], [3.968, 0.093, 4.644], [2.841, 1.542, 7.843], [5.877, 0.263, 2.995], [6.038, 2.527, 4.282], [1.725, 5.01, 9.456], [4.894, 7.791, 5.342], [7.103, 9.47, 5.611], [6.883, 4.357, 7.167], [6.929, 1.415, 9.424], [9.321, 2.355, 3.02], [1.735, 8.501, 9.771], [3.05, 4.402, 1.662], [9.848, 8.925, 7.211], [9.318, 1.474, 0.473], [3.799, 5.366, 4.371], [3.648, 2.747, 10.122], [9.11, 10.405, 3.529], [9.766, 9.036, 10.045], [9.618, 0.437, 8.468]]}}, "run_times": ["melt and quench on the learned potential PET-MAD-S 1.6, 3 runs (100 atoms): 2,485 to 2,764 s each on 16 vCPUs (Intel Xeon).", "r²SCAN+rVV10 relaxation in VASP, 6 runs (97 to 100 atoms): 701 to 1,961 s each on 16 vCPUs (AMD EPYC, Intel Xeon).", "r²SCAN response to a field in VASP, 4 runs (97 to 100 atoms): 1,767 to 3,901 s each on 16 vCPUs (AMD EPYC).", "r²SCAN+rVV10 force constants in VASP, 4 runs (97 to 100 atoms): 1,031 to 1,864 s each on 16 vCPUs (AMD EPYC, Intel Xeon).", "r²SCAN+rVV10 elastic constants in VASP, 6 runs (97 to 100 atoms): 1,845 to 3,882 s each on 16 vCPUs (AMD EPYC, Intel Xeon).", "HSE06 levels in VASP, 4 runs (97 to 100 atoms): 193 to 363 s each on 16 vCPUs (AMD EPYC).", "r²SCAN optical spectrum in VASP, 4 runs (97 to 100 atoms): 1,346 to 3,097 s each on 16 vCPUs (AMD EPYC, Intel Xeon).", "melt and quench on the learned potential PET-MAD-S 1.6 (with VASP's single points, to correct its pressure), 3 runs (97 to 100 atoms): 2,655 to 4,485 s each on 16 vCPUs (AMD EPYC, Intel Xeon)."]}